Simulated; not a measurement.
{"formula": "SrMnO3", "space_group": "P6_3/mmc", "property": "effective masses", "method": {"name": "r²SCAN+U without spin–orbit coupling or phonons, as the bare bands' conductivity masses, averaged over each edge's carriers at 300 K", "program": "The DFT code and BoltzTraP2 26.3.1", "known_error": "We have no test on magnets, whose masses depend strongly on the functional and the U."}, "notes": ["A carrier's mass is the harmonic mean over directions.", "The distance to the next band is the least at one k-point, among the states within 0.1 eV of the edge.", "The moments are held in their order, which a real crystal may have lost at 300 K. Another order, even of nearly the same energy, can halve or double a heavy mass.", "These masses can depend strongly on the U, and with the same U two codes differed by a quarter in one of our tests. Real carriers in such a crystal may hop as small polarons, which are left out.", "The remaining notes are on the crystal's structure and ground state.", "In our tests on oxides, the gap in r²SCAN with a U missed measured ones by 0.5 eV on average, and was about as often too wide as too narrow.", "r²SCAN+U can choose the wrong magnetic order, or give one to a crystal that really has none."], "caution": "Some of these results are doubtful; see the notes after them.", "structure": {"cell": {"a": 5.448, "c": 9.077}, "sites": [["Sr", "2a", 0, 0, 0], ["Sr", "2c", "1/3", "2/3", 0.25], ["Mn", "4f", "1/3", "2/3", 0.6131], ["O", "6g", 0.5, 0, 0], ["O", "6h", 0.8189, 0.6378, 0.25]], "relaxed_in": "r²SCAN+U (U = 1.7 eV on Mn)", "starting_structure": "a measured one from the Crystallography Open Database"}, "values": {"electron_mass_mₑ": 2.5, "electron_masses_by_direction_mₑ": {"in the ab plane": 3.5, "along c": 1.6}, "electron_density_of_states_mass_mₑ": 4.7, "effective_density_of_conduction_states_at_300_K_per_cm3": 2.6e+20, "conduction_bottom_at": "Γ", "distance_to_the_next_conduction_band_of_its_spin_eV": 0.0, "hole_mass_mₑ": 1.7, "hole_masses_by_direction_mₑ": {"in the ab plane": 1.4, "along c": 2.7}, "hole_density_of_states_mass_mₑ": 1.6, "effective_density_of_valence_states_at_300_K_per_cm3": 5.1e+19, "valence_top_at": "Γ", "distance_to_the_next_valence_band_of_its_spin_eV": 0.17}, "ground_state": {"method": "r²SCAN+U", "program": "dft", "energy_above_hull_meV_per_atom": 0, "magnetic_order": "antiferromagnetic"}, "notes_on_the_results": {"notes": ["Two bands of one spin meet at the conduction bottom."]}, "run_times": {"this_property": ["r²SCAN+U single point with band energies, 5 runs (20 atoms, 196 k-points, spin-polarised): from 27 s (bands at 30 k-points) to 3.3 min (bands at 136 k-points) on 16 vCPUs, summing to 7.9 min.", "BoltzTraP2, band interpolation and Boltzmann transport (20 atoms, 20 bands, 190 irreducible k-points): 8 s on 4 vCPUs (AMD EPYC).", "Together these used 2.1 vCPU-hours."]}}